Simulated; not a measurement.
{"formula": "KYO2", "space_group": "R-3m", "property": "Seebeck coefficient against doping and temperature", "of": {"carriers": "holes"}, "method": {"name": "Boltzmann equation at a constant relaxation time, on r²SCAN's bands with spin–orbit coupling", "program": "The DFT code and BoltzTraP2 26.3.1", "known_error": "In our only tests with gaps over 1 eV in r²SCAN, on three oxides and TiCoSb, whose gaps reach 2.2 eV, it fell short of all 14 measured coefficients, typically by a third."}, "notes": ["BoltzTraP2 interpolated the bands from 264 k-points that symmetry leaves distinct, and misses further points near the edges by about 1 meV.", "Each mass is that of one parabolic band with as many holes and the same conductivity or Seebeck coefficient.", "The values without an axis are for grains of all orientations side by side.", "While one sign of carrier conducts, the coefficient depends on how the relaxation time changes with energy, and not on its length. The second set of values has scattering in proportion to the density of states, which in doped crystals missed measurements by more, nearly always falling short, and sometimes had the wrong sign.", "Doping only moves the Fermi level in the static crystal's bands, which is crude at 10²¹ per cm³. Phonon drag and polarons are left out, and whether the crystal can be so doped or so heated isn't calculated.", "The remaining notes are on the crystal's structure and ground state.", "The gap in r²SCAN is typically 20 to 30% too narrow, by our tests."], "caution": "Some of these results are doubtful; see the notes after them.", "structure": {"cell": {"a": 3.456, "c": 18.581}, "sites": [["K", "3a", 0, 0, 0], ["Y", "3b", 0, 0, 0.5], ["O", "6c", 0, 0, 0.2288]], "relaxed_in": "r²SCAN", "starting_structure": "a calculated one from the Materials Project"}, "values": {"net_doping_per_cm3": [1e+18, 1e+19, 1e+20, 1e+21], "seebeck_coefficient_microvolt_per_K": {"300 K": [725, 528, 341, 185], "600 K": [853, 655, 457, 266], "900 K": [904, 706, 508, 312]}, "seebeck_coefficient_with_scattering_by_density_of_states_microvolt_per_K": {"300 K": [553, 356, 174, 52], "600 K": [723, 525, 330, 155], "900 K": [818, 619, 422, 236]}, "seebeck_coefficient_by_axis_microvolt_per_K": {"a": {"300 K": [722, 525, 338, 183], "600 K": [851, 653, 456, 264], "900 K": [904, 706, 508, 312]}, "c": {"300 K": [746, 549, 362, 199], "600 K": [863, 665, 467, 273], "900 K": [905, 707, 509, 312]}}, "conductivity_over_relaxation_time_1e18_per_ohm_m_s": {"300 K": [0.011, 0.11, 1.1, 9.8], "600 K": [0.0074, 0.074, 0.74, 7.0], "900 K": [0.0058, 0.058, 0.58, 5.7]}, "conductivity_over_relaxation_time_by_axis_1e18_per_ohm_m_s": {"a": {"300 K": [0.015, 0.15, 1.4, 13], "600 K": [0.0096, 0.096, 0.95, 9.0], "900 K": [0.0075, 0.075, 0.75, 7.3]}, "c": {"300 K": [0.0041, 0.041, 0.41, 3.9], "600 K": [0.0031, 0.031, 0.31, 3.0], "900 K": [0.0025, 0.025, 0.25, 2.4]}}, "fermi_level_below_the_valence_band_top_eV": {"300 K": [-0.13, -0.07, -0.01, 0.07], "600 K": [-0.36, -0.24, -0.12, 0.0], "900 K": [-0.61, -0.43, -0.26, -0.07]}, "conductivity_mass_in_electron_masses": {"300 K": [2.5, 2.5, 2.6, 2.9], "600 K": [3.8, 3.8, 3.8, 4.0], "900 K": [4.8, 4.8, 4.8, 5.0]}, "seebeck_mass_in_electron_masses": {"300 K": [6.0, 6.1, 6.5, 8.4], "600 K": [8.1, 8.1, 8.1, 8.3], "900 K": [8.0, 8.0, 8.0, 8.0]}, "highest_power_factor_over_relaxation_time_1e10_W_per_m_K2_s": {"300 K": 33, "600 K": 49, "900 K": 55}, "doping_at_that_power_factor_per_cm3": {"300 K": 1e+21, "600 K": 1e+21, "900 K": 1e+21}, "seebeck_coefficient_at_that_power_factor_microvolt_per_K": {"300 K": 185, "600 K": 266, "900 K": 312}, "gap_of_these_bands_eV": 4.53}, "ground_state": {"method": "r²SCAN", "program": "dft", "energy_above_hull_meV_per_atom": 0, "magnetic_order": "none"}, "notes_on_the_results": {"notes": ["The bands have a gap of 4.53 eV, against a gap of 4.55 eV without spin–orbit coupling.", "Within 0.3 eV of their top, the valence bands have maxima at Γ (one valley), at Γ (one valley, 0.04 eV lower), at a point near k = (0.27, 0, 0.97) (6 valleys, 0.08 eV lower) and at Γ (one valley, 0.23 eV lower). Here k is in the reciprocal axes of the conventional cell. Valleys with a barrier of under 15 meV between them count as one.", "The highest power factor is sought among the dopings of 10¹⁷ to 10²¹ per cm³ that give the coefficient the carriers' own sign, and leave the Fermi level within 0.5 eV of the gap. At 300, 600 and 900 K it is still rising at one of those limits."]}, "run_times": {"this_property": ["r²SCAN+SOC single point with band energies, 2 runs (4 atoms, 196 k-points): 13 s (bands at 66 k-points) and 14 s (bands at 60 k-points) on 4 vCPUs (AMD EPYC).", "r²SCAN+SOC single point with band energies (4 atoms, 196 k-points, bands at 178 k-points): 10 s on 16 vCPUs (AMD EPYC).", "BoltzTraP2, band interpolation and Boltzmann transport (4 atoms, 5 bands, 264 irreducible k-points): 8 s on 4 vCPUs (AMD EPYC).", "BoltzTraP2, band interpolation and search for valleys (4 atoms, 5 bands, 264 irreducible k-points): 5 s on 4 vCPUs (AMD EPYC).", "Together these used 5.3 vCPU-minutes."]}}